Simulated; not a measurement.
{"formula": "Ag2CdGeS4", "space_group": "Pmn2_1", "property": "point defect", "of": {"defect": "N on S's site", "site": ["S", "2a", 0, 0.3809, 0.8657]}, "method": {"name": "HSE06 supercell at one k-point, with the atoms held where r²SCAN left them after a search in PBEsol, and corrected for its size", "program": "VASP 6.6.1, with our DFT code for the band gap and the permittivities, and pydefect 0.10.1 for the correction", "known_error": "Only two deep acceptors' levels were checked, which were 0.06 and 0.13 eV deeper than measured."}, "notes": ["Only the nearest neighbours are listed, so longer bonds may be left out.", "The remaining notes are on the crystal's structure and ground state.", "r²SCAN puts Cu's and Ag's filled d levels too high, so such a compound's gap is typically 0.6 to 1.1 eV too narrow, and can close."], "caution": "Some of these results are doubtful; see the notes after them.", "structure": {"cell": {"a": 7.79, "b": 7.096, "c": 6.656}, "sites": [["Ag", "4b", 0.242, 0.1725, 0], ["Cd", "2a", 0, 0.3583, 0.4812], ["Ge", "2a", 0, 0.6734, 0.9847], ["S", "2a", 0, 0.3809, 0.8657], ["S", "2a", 0, 0.68, 0.319], ["S", "4b", 0.2317, 0.8308, 0.8778]], "relaxed_in": "r²SCAN", "starting_structure": "a calculated one from the Materials Project"}, "values": {"host_band_gap_eV": 1.76, "stable_charges": [0, -1], "transition_levels": [{"charges": "0/-1", "above_valence_band_eV": 0.67, "below_conduction_band_eV": 1.09}]}, "ground_state": {"method": "r²SCAN", "program": "our DFT code", "energy_above_hull_meV_per_atom": 0, "magnetic_order": "none"}, "notes_on_the_results": {"notes": ["Charges from +1 to −1 were calculated, in a supercell of 48 atoms whose images lie 9.7 Å apart. There, at one mean-value k-point, away from Γ, VASP relaxed ten defect structures with PBEsol, and then, with r²SCAN, the best at each charge that the defect held. A relaxation stops, often at its first step in the second functional, once it is predicted to gain under 4 meV more in the first or 8 meV in the second, and that gain is counted. One that runs out of steps may have up to 50 meV left. The size correction (after Kumagai and Oba) uses a static permittivity of 8.6 to 9.6 by axis. Of three sites it is on the one that is lowest at a charge of −1, by 0.02 and 0.10 eV in PBEsol. Its other charges were started only there, and on another site its levels may differ.", "VASP then ran HSE06 on four of the defect's structures and on the perfect cell, with the atoms held. Those are the states that were stable in r²SCAN or might become so, and the hybrid hasn't tested any other charge. The valence-band top is the perfect cell's highest level, moved by r²SCAN's step from its k-point to the true top, and the gap of 1.8 eV is HSE06's by our DFT code.", "As the Fermi level rises through the gap, the defect's charge goes from 0 to −1. (0/−1) lies 0.67 eV above the valence-band top and 1.09 eV below the conduction-band bottom. No positive state was found to be stable in the gap (though the crossing (+1/0) lies only 0.02 eV inside the valence band).", "Counting from the valence-band top, the study from r²SCAN's energies, in the same gap, has (0/−1) at 0.80 eV.", "At a charge of −1, it has 1 Ge at 1.79 Å, 1 Cd at 2.18 Å and 2 Ag at 2.23 Å, where S had 1 Ge at 2.22 Å, 2 Ag at 2.56 Å and 1 Cd at 2.56 Å. At a charge of 0, with one unpaired electron and 47% of the atoms' spin on one N, it has 1 Ge at 1.85 Å, 2 Ag at 2.18 Å and 1 Cd at 2.25 Å, where S had 1 Ge at 2.22 Å, 2 Ag at 2.56 Å and 1 Cd at 2.56 Å.", "Another form of this crystal is 3 meV per atom lower, so this one may be unstable to a distortion that this supercell can't hold."]}, "run_times": {"this_property": ["Our DFT code, r²SCAN single point (16 atoms, 36 k-points): 12 s on 4 vCPUs (AMD EPYC).", "Our DFT code, HSE06 single point (16 atoms, 54 k-points): 1.9 min on 16 vCPUs (AMD EPYC).", "Our DFT code, r²SCAN single point with band energies (16 atoms, 54 k-points, bands at 4 k-points): 22 s on 4 vCPUs (AMD EPYC).", "Our DFT code, r²SCAN DFPT Γ-point phonons, permittivity and Born charges with their ground state (16 atoms, 72 k-points, 294-point k-mesh for the density and further k-points of its own for the field's response): 6.5 min on 16 vCPUs (Intel Xeon).", "pydefect, finite-size charge corrections, 16 runs: 2 to 3 s each on 4 vCPUs, summing to 33 s.", "Its runs, timed or not, include those on the perfect crystal, and the semilocal search for the defect's structures."]}}